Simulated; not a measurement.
{"formula": "Zr4TiRh5", "space_group": "P4/mmm", "property": "Bader charges", "method": {"name": "r²SCAN, with Bader's analysis of the density", "program": "our DFT code", "known_error": "In our tests on over 100 crystals, our DFT code's and VASP's mean charges of an element differed by 0.01 e in the median, and by about 0.3 e at most, in perchlorates, where our DFT code's match a calculation with all the electrons."}, "notes": ["Sites are numbered by element in the order of the structure's list, and are given only where an element's atoms differ by 0.05 e or more.", "A Bader charge is not an oxidation state: in a salt it's usually smaller, and in an alloy it also counts how the atoms share the space.", "Our own script averages the atoms' charges, and gives any maximum of the density on a bond between two like atoms of a non-metal or metalloid to those atoms.", "Electrons between the atoms, as in an electride, count as an atom's unless the density has a maximum there."], "structure": {"cell": {"a": 3.135, "c": 17.311}, "sites": [["Zr", "2g", 0, 0, 0.1934], ["Zr", "2g", 0, 0, 0.3981], ["Ti", "1a", 0, 0, 0], ["Rh", "1d", 0.5, 0.5, 0.5], ["Rh", "2h", 0.5, 0.5, 0.0853], ["Rh", "2h", 0.5, 0.5, 0.2983]], "relaxed_in": "r²SCAN", "starting_structure": "a calculated one from the Alexandria database"}, "values": {"mean_charges_e": {"Zr": 1.52, "Ti": 1.48, "Rh": -1.51}, "charges_of_unlike_sites_e": {"Zr1": 1.49, "Zr2": 1.55}, "mean_basin_volumes_Å3": {"Zr": 13.6, "Ti": 9.5, "Rh": 21.2}}, "ground_state": {"method": "r²SCAN", "program": "our DFT code", "energy_above_hull_meV_per_atom": 98, "magnetic_order": "none"}, "run_times": {"this_property": ["Our DFT code, r²SCAN single point with Bader charges (10 atoms, 484 k-points): 14 s on 4 vCPUs (AMD EPYC)."]}}